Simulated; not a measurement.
{"formula": "Be4Si2O7(OH)2", "space_group": "Cmc2_1", "property": "the elastic constants, and the bulk, shear and Young's moduli", "method": {"name": "small strains, starting from the crystal as relaxed in SCAN", "program": "VASP 6.6.1", "run_in": "SCAN", "as_run": ["VASP strained the relaxed crystal, in SCAN."], "by_quantity": ["bulk modulus: SCAN, Hill's mean"], "in_general": "The cell is strained slightly along each independent direction, its atoms are relaxed, and the elastic constants are read from the stresses, in the ground state's own method and magnetic order. The moduli are Hill's means for a dense polycrystal at 0 K. They say how a perfect crystal gives at first, and nothing of when it yields or breaks. Our DFT code, VASP or ABINIT gives the forces and stresses, and our own scripts fit the constants to them. Outside our DFT code they also relax the atoms, and they correct VASP's stress for its cutoff."}, "notes": ["VASP strained the relaxed crystal, in SCAN."], "values": {"bulk_modulus_in_GPa": 66, "shear_modulus_in_GPa": 81, "Young's_modulus_in_GPa": 172}, "structure": {"cell": {"a": 8.667, "b": 15.152, "c": 4.552}, "sites": [["Be", "8b", 0.1715, 0.0534, 0], ["Be", "8b", 0.1734, 0.2794, 0.4935], ["H", "4a", 0, 0.1351, 0.791], ["H", "4a", 0, 0.1989, 0.2757], ["Si", "8b", 0.1749, 0.3861, 0.9956], ["O", "4a", 0, 0.0912, 0.9449], ["O", "4a", 0, 0.2429, 0.4299], ["O", "4a", 0, 0.417, 0.9323], ["O", "8b", 0.2055, 0.2905, 0.8436], ["O", "8b", 0.2069, 0.0429, 0.3506], ["O", "8b", 0.2098, 0.3756, 0.344]], "relaxed_in": "SCAN", "starting_structure": "a measured one from the Crystallography Open Database"}, "notes_on_the_results": {"notes": ["Elastic constants in GPa (atoms relaxed under strains of about 1%, x along a and y in the plane of a and b): C₁₁ = 219, C₁₂ = 3.1, C₁₃ = 11.1, C₂₂ = 140, C₂₃ = −3.2, C₃₃ = 233, C₄₄ = 95.9, C₅₅ = 59.8, C₆₆ = 66.6.", "A polycrystal, by Hill's mean: bulk modulus 66.2 GPa, shear modulus 80.8 GPa, Young's modulus 172 GPa, Poisson's ratio 0.07."]}, "run_times": {"this_calculation": ["The learned potential PET-OMat, finite-difference Hessian to precondition DFT's relaxation, 7 runs (34 atoms): 14 to 24 s each on 4 vCPUs (Intel Xeon), summing to 2.2 min.", "VASP, SCAN relaxation in a fixed cell for the elastic constants, 7 runs (34 atoms, 64 k-points): from 7.0 min (5 steps) to 25 min (10 steps) on 16 vCPUs, summing to 2.1 h.", "Together these used 34 vCPU-hours."]}}